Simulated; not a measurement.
{"material": "amorphous SiO₂/largely crystalline HfO₂ with an oxide layer of 75% Zr and 25% Hg", "family": "dipole layers between amorphous silica and largely crystalline hafnia", "design": {"dopant": "Zr", "codopant": "Hg", "share": 25}, "added_cations_1e14_per_cm2": {"Hg": 1.81, "Zr": 5.44}, "method": "Learned potentials made this structure. NEP89 quenched the two films, and PET-MAD relaxed them, and then, with every mass set to 25 u, melted the middle of the stack at 5000 K, held it at 3200 K for 4.5 ps, cooled it to 1400 K in 9 ps and then to 100 K, and relaxed it. r²SCAN at 500 eV (PAW, Γ point, dipole correction) then relaxed it for up to 12 steps, towards 0.12 eV/Å. Atoms tagged 0 stayed where the potentials put them, and those tagged 2 moved as one body. The undoped stacks' and crystalline oxides' values were calculated beforehand in the DFT code, with the same PAW files. A threshold shift is the vacuum step of a blank, which is the same stack with a layer of HfO₂, less this stack's.", "check_against_measurements": "This method missed its check: for six elements, differences between mean shifts were 0.32 V off, where 0.25 was allowed and predicting no change gives 0.44. That supports a large change's direction, and not its size. The other quantities are unchecked. No measured shift was compared for Hg. No measured shift was compared for Zr.", "limits": "There is no silicon channel, gate metal or fixed charge, and the layer was put at the interface by hand. The potentials have no explicit long-range electrostatics. PET-MAD's energies favour large dipoles more than r²SCAN's do, so it probably exaggerates differences between layers. The slab's free faces can set its gap. The melt's height is fixed by an assumed volume for each oxide, which the added thickness mostly repeats.", "note": "This is one small glass. Its step scatters from glass to glass by 0.6 to 1.2 V, depending on the layer, so only the mean of many is a prediction. A state's shares are as the DFT code divides it among the atoms, and another division would give other shares.", "zero_of_the_shifts": "The blank only adds HfO₂ to HfO₂, which should shift nothing, yet its vacuum step lies 0.26 ± 0.05 V from that of the stack with no layer, for an unknown cause. So the zero of these shifts is unsure by about that much, and those from the blank were mostly more negative than the measured ones.", "threshold_shift_of_all_cells_V": {"mean": -0.465, "standard_error": 0.078, "cells": 104, "mean_from_the_stack_with_no_layer": -0.166}, "r2SCAN": {"vacuum_step_hafnia_less_silica_eV": -2.15, "slab_gap_eV": 3.283, "highest_filled_state_shares": {"O": 0.94, "Si": 0.02, "Hf": 0.01, "Hg": 0.02, "Zr": 0.01}, "lowest_empty_state_shares": {"O": 0.49, "Si": 0.01, "Hf": 0.09, "Hg": 0.38, "Zr": 0.03}, "threshold_shift_V": 0.255, "largest_force_left_eV_per_angstrom": 0.1, "dopants": {"Hg": {"effective_coordination_number": 2.14, "oxygen_bond_angstrom": 2.023, "share_of_its_oxygens_on_Si": 0.25, "share_of_its_oxygens_on_Hf": 0.5}, "Zr": {"effective_coordination_number": 4.74, "oxygen_bond_angstrom": 2.063, "share_of_its_oxygens_on_Si": 0.43, "share_of_its_oxygens_on_Hf": 0.48}}, "Si_O_Si_bridges": 39, "oxygens_on_one_Si": 18, "O_O_bonds": 0}, "structure_from_the_learned_potentials": {"cell_angstrom": [10.5, 10.5, 29.0], "elements": "O O O O Si Si O Si Si Si Si O O Si O O O O Si O O O Si O O O Si Si O Si Si Si Si O O O O Si O O O Si O Si O O O O Si O O O O O O Si Si O Si O O O O O Si O O O O Si O O Hf O O O O O O O O O O O O O O Hf O Hf O Hf O O Hf O O O O O Hf Hf O Hf O O O O O Hf O Hf Hf Hf O Hf O Hf O Hf O O O O O O Hf Hf Hf O Hf O O O Hf Hf Hf O O O O Hf Hf O O O Hg Hg O Zr O O O Zr Zr O O O O O O Zr O Zr O Zr", "tags": "1110011010111111010010010010010001010111011110111000001101001110101001011121111211222112221122121211212122222221122212121212111222121121211211121111111111111111111111", "positions_angstrom": [[1.12, 1.733, 12.507], [3.156, 4.12, 18.073], [1.905, 5.945, 16.459], [1.158, 9.436, 7.224], [10.282, 9.322, 8.03], [0.867, 6.34, 15.337], [4.212, 10.312, 10.643], [3.871, 9.848, 6.538], [1.078, 1.71, 10.886], [7.702, 5.45, 6.49], [2.983, 9.939, 9.654], [4.088, 6.528, 10.535], [1.498, 6.022, 10.823], [0.553, 1.308, 16.092], [4.732, 10.467, 15.648], [1.358, 3.274, 10.492], [6.388, 6.367, 6.29], [2.329, 8.48, 9.969], [8.786, 3.986, 8.883], [4.925, 8.612, 6.368], [10.212, 4.722, 9.168], [4.45, 1.598, 8.86], [5.206, 7.167, 7.051], [8.239, 9.959, 11.471], [5.641, 7.363, 8.616], [8.546, 9.056, 5.45], [3.443, 7.015, 13.687], [4.771, 2.083, 7.346], [7.656, 3.997, 5.755], [1.178, 4.746, 9.813], [1.164, 9.407, 5.612], [3.706, 4.853, 7.946], [9.131, 0.048, 5.853], [4.985, 4.823, 8.975], [3.899, 6.18, 7.011], [8.133, 3.568, 10.292], [9.299, 10.493, 7.483], [8.098, 3.497, 11.936], [4.239, 2.487, 11.461], [4.151, 8.007, 14.759], [9.624, 7.906, 7.57], [9.786, 10.064, 10.968], [2.98, 7.797, 12.332], [7.349, 0.686, 12.088], [6.359, 1.132, 10.888], [0.422, 7.996, 5.204], [1.971, 0.687, 9.978], [6.739, 6.091, 10.647], [5.448, 6.201, 9.732], [3.931, 3.467, 7.115], [6.352, 2.299, 7.214], [4.395, 0.877, 6.303], [0.125, 0.099, 5.147], [2.744, 9.601, 5.353], [7.676, 7.668, 14.105], [3.554, 9.473, 15.243], [9.46, 7.758, 5.934], [0.147, 9.439, 12.211], [7.792, 2.586, 6.561], [8.871, 6.288, 5.714], [6.628, 3.958, 12.514], [8.297, 1.947, 12.418], [10.368, 7.684, 15.373], [8.246, 1.367, 5.571], [4.81, 1.334, 10.462], [8.867, 2.793, 7.772], [2.684, 9.97, 13.954], [2.251, 5.004, 8.645], [7.91, 5.144, 8.095], [2.671, 7.185, 10.865], [3.472, 9.816, 8.126], [10.188, 9.246, 9.635], [1.862, 2.427, 18.384], [5.687, 9.527, 19.876], [1.471, 9.454, 23.85], [3.162, 5.829, 20.147], [2.402, 9.284, 16.371], [2.96, 0.686, 18.389], [6.047, 7.68, 18.162], [6.713, 5.955, 23.853], [3.198, 9.388, 20.165], [0.736, 7.67, 18.203], [1.785, 7.703, 22.034], [9.528, 9.458, 23.801], [9.525, 5.962, 23.808], [1.984, 2.059, 16.268], [0.471, 2.412, 19.901], [5.566, 0.706, 23.422], [4.315, 4.213, 21.841], [8.157, 5.959, 22.331], [8.42, 6.014, 20.106], [4.645, 7.707, 19.752], [4.315, 0.706, 21.836], [7.041, 4.208, 22.038], [4.592, 3.72, 13.01], [7.04, 0.707, 22.037], [5.911, 4.227, 18.145], [4.271, 5.966, 23.799], [0.433, 5.873, 19.888], [8.409, 2.486, 20.207], [5.569, 4.207, 23.425], [4.496, 0.722, 19.702], [7.039, 7.707, 22.04], [4.54, 4.195, 19.735], [1.788, 0.706, 22.034], [9.568, 0.707, 21.847], [9.527, 2.457, 23.802], [6.714, 9.457, 23.853], [1.786, 4.209, 22.028], [2.903, 9.455, 22.317], [4.272, 9.458, 23.79], [9.765, 0.72, 19.726], [2.06, 9.274, 18.375], [0.323, 0.705, 23.428], [9.567, 4.209, 21.848], [5.565, 7.706, 23.426], [3.145, 2.534, 20.136], [0.323, 4.206, 23.429], [8.54, 7.861, 18.098], [0.321, 7.704, 23.432], [0.46, 9.589, 19.716], [1.47, 5.952, 23.852], [8.43, 9.41, 20.171], [1.47, 2.459, 23.845], [3.256, 7.598, 18.326], [7.428, 9.628, 16.297], [7.091, 2.426, 18.505], [2.906, 5.957, 22.32], [8.155, 9.457, 22.33], [4.273, 2.458, 23.79], [9.84, 4.156, 19.769], [6.714, 2.457, 23.849], [8.318, 0.728, 18.383], [5.125, 2.694, 14.676], [8.158, 2.457, 22.328], [9.83, 7.749, 19.69], [2.904, 2.458, 22.315], [10.178, 2.513, 15.325], [5.658, 2.431, 19.97], [9.568, 7.704, 21.847], [5.69, 5.934, 20.006], [1.908, 5.994, 18.452], [7.145, 9.525, 18.439], [4.315, 7.705, 21.838], [4.363, 5.735, 13.442], [2.509, 3.871, 13.562], [7.125, 6.889, 12.394], [4.021, 3.536, 16.191], [9.49, 4.143, 12.541], [8.35, 7.792, 15.854], [5.852, 0.801, 17.982], [7.586, 2.537, 16.381], [0.317, 1.006, 17.709], [9.147, 4.015, 16.405], [7.113, 5.951, 18.495], [8.029, 5.817, 16.433], [10.423, 5.059, 15.015], [0.377, 4.057, 17.872], [1.809, 6.925, 14.133], [10.09, 1.122, 10.577], [6.707, 0.345, 13.553], [0.634, 3.37, 13.543], [0.159, 0.034, 15.186], [6.454, 0.839, 15.444], [8.418, 4.123, 18.319], [0.926, 9.177, 13.98]]}, "structure_after_r2SCAN": {"cell_angstrom": [10.5, 10.5, 29.0], "elements": "O O O O Si Si O Si Si Si Si O O Si O O O O Si O O O Si O O O Si Si O Si Si Si Si O O O O Si O O O Si O Si O O O O Si O O O O O O Si Si O Si O O O O O Si O O O O Si O O Hf O O O O O O O O O O O O O O Hf O Hf O Hf O O Hf O O O O O Hf Hf O Hf O O O O O Hf O Hf Hf Hf O Hf O Hf O Hf O O O O O O Hf Hf Hf O Hf O O O Hf Hf Hf O O O O Hf Hf O O O Hg Hg O Zr O O O Zr Zr O O O O O O Zr O Zr O Zr", "tags": "1110011010111111010010010010010001010111011110111000001101001110101001011121111211222112221122121211212122222221122212121212111222121121211211121111111111111111111111", "positions_angstrom": [[1.164, 1.678, 12.476], [3.142, 3.979, 17.934], [1.948, 5.842, 16.34], [1.158, 9.436, 7.224], [10.282, 9.322, 8.03], [0.89, 6.25, 15.239], [4.185, 10.312, 10.652], [3.871, 9.848, 6.538], [1.084, 1.689, 10.856], [7.702, 5.45, 6.49], [2.973, 9.932, 9.643], [4.065, 6.492, 10.493], [1.49, 6.011, 10.828], [0.494, 1.216, 15.971], [4.674, 10.42, 15.594], [1.352, 3.268, 10.501], [6.388, 6.367, 6.29], [2.322, 8.472, 9.947], [8.786, 3.986, 8.883], [4.925, 8.612, 6.368], [10.207, 4.716, 9.183], [4.45, 1.598, 8.86], [5.206, 7.167, 7.051], [8.233, 9.934, 11.428], [5.641, 7.363, 8.616], [8.546, 9.056, 5.45], [3.458, 6.962, 13.616], [4.771, 2.083, 7.346], [7.656, 3.997, 5.755], [1.178, 4.741, 9.812], [1.164, 9.407, 5.612], [3.706, 4.853, 7.946], [9.131, 0.048, 5.853], [4.997, 4.805, 8.954], [3.899, 6.18, 7.011], [8.129, 3.536, 10.278], [9.299, 10.493, 7.483], [8.128, 3.461, 11.915], [4.253, 2.485, 11.423], [4.139, 7.961, 14.697], [9.624, 7.906, 7.57], [9.781, 10.058, 10.947], [3.01, 7.786, 12.288], [7.341, 0.655, 12.039], [6.361, 1.11, 10.841], [0.422, 7.996, 5.204], [1.954, 0.682, 9.925], [6.718, 6.038, 10.616], [5.435, 6.185, 9.704], [3.931, 3.467, 7.115], [6.352, 2.299, 7.214], [4.395, 0.877, 6.303], [0.125, 0.099, 5.147], [2.744, 9.601, 5.353], [7.738, 7.625, 14.002], [3.522, 9.421, 15.148], [9.46, 7.758, 5.934], [0.137, 9.41, 12.176], [7.792, 2.586, 6.561], [8.871, 6.288, 5.714], [6.682, 3.953, 12.521], [8.283, 1.91, 12.409], [10.394, 7.586, 15.309], [8.246, 1.367, 5.571], [4.809, 1.317, 10.438], [8.867, 2.793, 7.772], [2.66, 9.948, 13.872], [2.251, 5.004, 8.645], [7.91, 5.144, 8.095], [2.664, 7.174, 10.83], [3.472, 9.816, 8.126], [10.197, 9.238, 9.629], [1.838, 2.303, 18.252], [5.653, 9.397, 19.743], [1.447, 9.311, 23.709], [3.134, 5.682, 20.008], [2.344, 9.173, 16.243], [2.912, 0.546, 18.261], [6.016, 7.548, 18.032], [6.69, 5.812, 23.712], [3.171, 9.249, 20.027], [0.706, 7.518, 18.079], [1.762, 7.56, 21.892], [9.505, 9.316, 23.659], [9.501, 5.82, 23.666], [1.946, 1.934, 16.134], [0.452, 2.292, 19.779], [5.542, 0.563, 23.28], [4.292, 4.07, 21.699], [8.134, 5.816, 22.19], [8.39, 5.883, 19.965], [4.62, 7.573, 19.609], [4.292, 0.563, 21.694], [7.017, 4.065, 21.896], [4.648, 3.693, 12.954], [7.016, 0.564, 21.896], [5.895, 4.1, 18.024], [4.248, 5.823, 23.657], [0.403, 5.747, 19.784], [8.387, 2.365, 20.066], [5.546, 4.064, 23.283], [4.465, 0.594, 19.557], [7.016, 7.564, 21.898], [4.522, 4.065, 19.6], [1.765, 0.563, 21.892], [9.544, 0.564, 21.706], [9.504, 2.314, 23.66], [6.69, 9.314, 23.712], [1.762, 4.067, 21.886], [2.88, 9.312, 22.176], [4.249, 9.315, 23.649], [9.742, 0.603, 19.584], [2.029, 9.12, 18.247], [0.299, 0.562, 23.287], [9.543, 4.067, 21.707], [5.541, 7.564, 23.284], [3.12, 2.402, 19.991], [0.3, 4.063, 23.287], [8.515, 7.746, 17.972], [0.297, 7.561, 23.29], [0.423, 9.468, 19.553], [1.446, 5.809, 23.71], [8.404, 9.269, 20.042], [1.446, 2.316, 23.703], [3.231, 7.461, 18.191], [7.382, 9.512, 16.194], [7.068, 2.302, 18.39], [2.882, 5.814, 22.178], [8.132, 9.314, 22.188], [4.249, 2.315, 23.648], [9.821, 4.033, 19.629], [6.69, 2.314, 23.707], [8.282, 0.594, 18.264], [5.127, 2.619, 14.586], [8.134, 2.314, 22.186], [9.8, 7.619, 19.556], [2.881, 2.316, 22.174], [10.151, 2.432, 15.204], [5.633, 2.305, 19.851], [9.544, 7.561, 21.706], [5.668, 5.803, 19.876], [1.87, 5.844, 18.328], [7.116, 9.395, 18.322], [4.291, 7.563, 21.696], [4.404, 5.701, 13.38], [2.556, 3.84, 13.504], [7.123, 6.858, 12.329], [3.986, 3.432, 16.066], [9.531, 4.099, 12.485], [8.366, 7.709, 15.757], [5.823, 0.688, 17.871], [7.556, 2.409, 16.269], [0.244, 0.955, 17.588], [9.1, 3.922, 16.255], [7.083, 5.819, 18.356], [8.004, 5.72, 16.301], [10.438, 4.975, 14.939], [0.388, 3.983, 17.766], [1.819, 6.831, 14.028], [10.084, 1.12, 10.576], [6.672, 0.269, 13.477], [0.686, 3.328, 13.466], [0.084, -0.076, 15.11], [6.422, 0.748, 15.368], [8.405, 4.0, 18.173], [0.928, 9.093, 13.92]]}, "run_times": ["melt and quench of 2 cells with the learned potential PET-MAD, 64 runs (166 atoms): 2,075 to 6,027 s each on 4 vCPUs (AMD EPYC, Intel Xeon).", "r²SCAN relaxation, 120 runs (166 atoms): 161 to 1,134 s each on 16 vCPUs (AMD EPYC, Intel Xeon).", "HSE06 single point, 3 runs (166 atoms): 475 to 554 s each on 16 vCPUs (AMD EPYC)."]}